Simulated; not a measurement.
{"formula": "RuO2", "space_group": "P4_2/mnm", "property": "phonon spectrum", "method": {"name": "harmonic phonons by finite displacements in r²SCAN", "program": "The DFT code for the forces and phonopy 4.13 for the interpolation, with our own scripts for the force constants and sums", "known_error": "In our tests on crystals that r²SCAN makes magnetic metals, the highest optical frequency at Γ, without any longitudinal shift, was typically 4% from the measured one and at worst 19% (12 crystals), but it gave a stable ferromagnet (hcp Co) a large imaginary mode in two programs."}, "notes": ["The force constants are from frozen waves at 7 distinct wavevectors, on a superlattice that is at least 10 Å across.", "The electrons are smeared by 0.15 eV, which weakens any anomaly that comes from the Fermi surface.", "The sums over the modes are given whether or not the crystal survives to each temperature, and leave out anharmonicity, thermal expansion, the electrons' part and the spins' part.", "The k-points can move a metal's low modes far: in our tests a denser mesh raised one by half in one metal, and made a large imaginary one real in another.", "The spectrum is that of this magnetic state, and weak moments that the real metal lacks could hide an instability.", "An instability that the Fermi surface causes between the calculated wavevectors could be missed, as could a weak one to a uniform strain.", "The Debye temperature is that of a Debye spectrum with the same mean frequency, and can lie far from the usual one, which rests on the sound waves.", "The dispersion's lines are in the reciprocal axes of the conventional cell, and run from Γ up to the wave that doubles the primitive cell. A point with * is interpolated, which is least sure for the lowest branches, and can make a real mode imaginary.", "The remaining notes are on the crystal's structure and ground state.", "Without a U, r²SCAN can turn an insulating oxide or halide with moments into a metal.", "r²SCAN can give a metal moments that are too large, or that the real one lacks, and can choose the wrong order."], "caution": "Some of these results are doubtful; see the notes after them.", "structure": {"cell": {"a": 4.497, "c": 3.111}, "sites": [["Ru", "2a", 0, 0, 0], ["O", "4f", 0.3045, 0.3045, 0]], "relaxed_in": "r²SCAN", "starting_structure": "a measured one from the Crystallography Open Database"}, "values": {"has_imaginary_modes": false, "highest_frequency_cm-1": 707, "optical_frequencies_at_gamma_cm-1": [178, 181, 297, 297, 401, 401, 413, 498, 523, 523, 565, 644, 644, 659, 707], "frequencies_at_zone_boundary_cm-1": {"M": [82, 82, 138, 138, 271, 271, 305, 305, 433, 433, 527, 527, 531, 531, 642, 642, 688, 688], "X": [138, 138, 180, 180, 225, 225, 311, 311, 403, 403, 497, 497, 548, 548, 631, 631, 677, 677], "R": [180, 180, 218, 218, 296, 296, 344, 344, 390, 390, 520, 520, 537, 537, 602, 602, 647, 647], "A": [207, 207, 221, 221, 274, 274, 313, 313, 339, 339, 488, 488, 524, 524, 611, 611, 618, 618], "Z": [215, 215, 229, 229, 286, 286, 333, 333, 354, 354, 496, 496, 499, 499, 603, 603, 623, 623]}, "dispersion_cm-1": {"(ζ, 0, 0)": {"ζ = 0": [0, 0, 0, 178, 181, 297, 297, 401, 401, 413, 498, 523, 523, 565, 644, 644, 659, 707], "ζ = 1/8*": [46, 52, 60, 177, 186, 292, 294, 393, 401, 413, 496, 520, 525, 564, 642, 642, 660, 705], "ζ = 1/4*": [86, 103, 116, 167, 203, 278, 287, 372, 400, 411, 493, 513, 532, 561, 637, 637, 662, 698], "ζ = 3/8*": [117, 148, 154, 165, 214, 255, 289, 343, 401, 407, 492, 505, 540, 556, 632, 633, 668, 688], "ζ = 1/2": [138, 138, 180, 180, 225, 225, 311, 311, 403, 403, 497, 497, 548, 548, 631, 631, 677, 677]}, "(ζ, ζ, 0)": {"ζ = 0": [0, 0, 0, 178, 181, 297, 297, 401, 401, 413, 498, 523, 523, 565, 644, 644, 659, 707], "ζ = 1/8*": [37, 62, 103, 173, 193, 277, 301, 384, 403, 413, 494, 520, 526, 564, 637, 643, 661, 703], "ζ = 1/4*": [68, 104, 161, 185, 226, 226, 307, 348, 412, 416, 493, 518, 529, 561, 629, 641, 671, 694], "ζ = 3/8*": [81, 129, 136, 147, 252, 257, 307, 316, 426, 427, 508, 526, 528, 548, 635, 641, 683, 689], "ζ = 1/2": [82, 82, 138, 138, 271, 271, 305, 305, 433, 433, 527, 527, 531, 531, 642, 642, 688, 688]}, "(0, 0, ζ)": {"ζ = 0": [0, 0, 0, 178, 181, 297, 297, 401, 401, 413, 498, 523, 523, 565, 644, 644, 659, 707], "ζ = 1/8*": [59, 59, 105, 199, 217, 293, 293, 390, 390, 410, 491, 518, 518, 556, 643, 643, 654, 695], "ζ = 1/4*": [119, 119, 195, 250, 278, 280, 280, 364, 364, 402, 481, 508, 508, 536, 637, 638, 638, 659], "ζ = 3/8*": [175, 175, 254, 258, 258, 305, 307, 342, 342, 385, 482, 501, 501, 516, 613, 619, 628, 628], "ζ = 1/2": [215, 215, 229, 229, 286, 286, 333, 333, 354, 354, 496, 496, 499, 499, 603, 603, 623, 623]}}, "density_of_states": {"bin_width_cm-1": 40, "percent_of_modes": [0, 1, 2, 5, 7, 9, 5, 11, 6, 7, 4, 0, 12, 9, 1, 11, 9, 2]}, "mean_frequency_cm-1": 406, "mean_frequency_by_element_cm-1": {"Ru": 249, "O": 484}, "debye_temperature_of_the_mean_frequency_K": 778, "widest_gap_cm-1": 45, "branch_groups": [{"branches": 10, "range_cm-1": [0, 433], "kinetic_energy_percent": {"Ru": 56, "O": 44}}, {"branches": 4, "range_cm-1": [478, 565], "kinetic_energy_percent": {"O": 94}}, {"branches": 4, "range_cm-1": [591, 707], "kinetic_energy_percent": {"O": 96}}], "zero_point_energy_meV_per_atom": 75.4, "vibrational_free_energy_meV_per_atom": {"50 K": 75, "100 K": 75, "200 K": 69, "298 K": 57, "600 K": -15, "1000 K": -165}, "vibrational_entropy_J_per_K_mol_atoms": {"50 K": 0.4, "100 K": 2.5, "200 K": 8.9, "298 K": 15.1, "600 K": 29.7, "1000 K": 41.7}, "isochoric_heat_capacity_J_per_K_mol_atoms": {"50 K": 1.3, "100 K": 5.4, "200 K": 13.3, "298 K": 18.0, "600 K": 22.8, "1000 K": 24.1}, "isochoric_specific_heat_at_298_K_J_per_g_K": 0.406, "mean_on_site_force_constant_N_per_m": {"Ru": 444, "O": 241}, "rms_displacement_along_one_axis_at_298_K_Å": {"Ru": 0.048, "O": 0.065}, "rms_displacement_along_one_axis_at_0_K_Å": {"Ru": 0.029, "O": 0.05}, "rms_displacement_by_axis_at_298_K_Å": {"Ru": {"c": 0.044, "perpendicular to c": 0.05}, "O": {"c": 0.058, "perpendicular to c": 0.068}}}, "measured": ["The measured highest Raman-active phonon that isn't an LO mode is 716 cm⁻¹, by Raman spectroscopy, on a single crystal (quoted by Angermann et al., arXiv:2310.18319, 2023).", "A measured frequency includes anharmonicity, which a harmonic one leaves out, and a mode that the measurement doesn't see can lie higher.", "Measured: Debye temperature 569 K (single crystal, calorimetric, T^3 term of specific heat).", "Measured: Debye temperature 544 K (single crystal, calorimetric, T^3 term of specific heat down to 2 K).", "Measured: heat capacity 56.5 J/(mol K) (298 K).", "Measured: heat capacity 56.5 J/(mol K), or 18.8 J/(K·mol of atoms) (298 K).", "Measured: heat capacity 56.52 J/(mol K), or 18.84 J/(K·mol of atoms) (298 K).", "Measured: highest zone-centre phonon 716 cm⁻¹ (rutile, single crystal, B2g, highest of Raman-active modes only, Raman scattering).", "Measured: highest zone-centre phonon 715 cm⁻¹ (rutile, B2g, highest of Raman-active modes only, Raman scattering)."], "ground_state": {"method": "r²SCAN", "program": "dft", "energy_above_hull_meV_per_atom": 0, "magnetic_order": "antiferromagnetic"}, "notes_on_the_results": {"notes": ["The zone's boundary is listed only where a wave doubles the cell. The softest mode there has 88% of its kinetic energy on Ru and 12% on O, and moves the atoms mostly perpendicular to c. Ru moves furthest.", "It's calculated as a metal, without LO–TO splitting, so if the real crystal has a gap, the top of each band of modes may be too low.", "The forces are those of its calculated antiferromagnetic order at 0 K.", "The remaining notes are on the crystal's structure and ground state.", "The ground state leaves out spin–orbit coupling, which is strong on Ru, and can change or remove the moments, and with them the order and any gap."]}, "run_times": {"this_property": ["r²SCAN single point (6 atoms, 1,536 k-points, spin-polarised): 16 s on 4 vCPUs (AMD EPYC).", "r²SCAN single point, 22 runs (spin-polarised): from 29 s (6 atoms, 1,536 k-points) to 2.2 min (24 atoms, 384 k-points) on 16 vCPUs (AMD EPYC), summing to 25 min.", "phonopy, phonon spectrum and thermal properties from given force constants (6 atoms): 1 s on 4 vCPUs (AMD EPYC).", "phonopy, phonon density of states from given force constants (6 atoms): 2 s on 4 vCPUs (AMD EPYC).", "phonopy, phonon dispersion from given force constants (6 atoms): 1 s on 4 vCPUs (AMD EPYC).", "Together these used 6.6 vCPU-hours."]}}